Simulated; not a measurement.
{"series": "Quadrupole couplings: pairs of H in oxygen vacancies in amorphous In–Zn oxide (In:Zn = 1:1)", "what_changes": "the site", "about": "These values are gathered from the members' own records, and the series may have further members that aren't given here. A pair of members is compared in the methods that have both. The methods disagree on it if two put it in opposite orders, each by more than any stated margin, and it's otherwise too close to tell if one is within that margin. Signs are counted likewise. A percentage is null where the mean size is within the margin. Agreement between methods doesn't show that they're right.", "quantities": [{"quantity": "the size of ²H's C_Q at an H on metal at charge +2, in MHz", "methods_and_checks": ["Plane-wave PAW DFT in VASP 6.6.1, with the potentials In_d, Ga_d_GW, Zn, O and H, at 450 eV, in a periodic amorphous cell of about 72 metal atoms, made self-consistent at the one k-point (¼, ¼, ¼). Each run begins with a rough one in PBEsol, which in a charged cell gives a BRMIX warning, as it starts from neutral atoms. Every run is a single point at a structure that r²SCAN relaxed in our DFT code, in a cell that a learned potential had quenched. A defect's structure is a minimum from a search about one site. It needn't be the lowest there, nor its charge the stable one. The cell has one defect for about 100 O, and a uniform background cancels any charge. Its O are matched to the perfect film's by the least movement, which also names any vacant site, and a distance from the defect is from the nearest of that site and its H. r²SCAN and LAK are meta-GGAs, and HSE06 is a screened hybrid. A quadrupole coupling, as NMR sees it, is C_Q = eQV_zz/h, where V_zz is the largest principal value in size of the electric field gradient at the nucleus, with the atoms at rest and no spin. η is that tensor's asymmetry, from 0 to 1, and near 1 the sign of C_Q means little. Q is 2.85783 for ²H, −25.58 for ¹⁷O, 772 for ¹¹⁵In, 107 for ⁷¹Ga and 122 for ⁶⁷Zn, in mb (Pyykkö, Mol. Phys. 116, 1328, 2018), the last good to 8%. The cores are frozen, so their polarisation is left out. The atoms described are any H, any hydroxyl's O, the nearest metal to any H on metal and, where electrons are trapped, the nearby metal or pair of metals whose spheres gain most s electrons in r²SCAN. Beside an H, those must also match the metals that hold the electrons in our DFT code. If that leaves no O or no metal, the most changed one is added, which is that within 4 Å whose 1s level the defect moves most, up or down. In, Ga and Zn count as bonded to O within 2.65, 2.35 and 2.5 Å, and to H within 2.45, 2.2 and 2.25, and H to O within 1.3. Against PySCF's r²SCAN with all electrons in 11 small molecules, the gradients at In, Ga and Zn were on average 10 to 12% too small with the usual potentials, and 2 to 4% with semicore ones, which free the next s and p shells. With either they were about 4% too small at O, and 3% too large at H. In four cells of amorphous InGaZnO₄, semicore potentials raised In's by 10%, Ga's by 9% and Zn's by 4%. No value here is corrected for that. In five defects' cells with the usual potentials, a cutoff of 600 eV or four k-points moved an element's in r²SCAN by under 1% on average. No larger cell was tried, and no second code has repeated a film. Against seven measured couplings of Zn, Ga and O in crystalline oxides and hydroxides, r²SCAN's median miss was 20%, which misses our bar of 15%, LAK's 20% and HSE06's 18%. r²SCAN's were 20 to 26% too small at three Ga, 43% at the one Zn, and up to 17% too large at three O. With semicore potentials, which we tried afterwards, its median miss was 18%. We found none at In or H, or in a film."], "members": [{"member": "cell 1, site 97, H 161 (InZn)", "r²SCAN": 0.049, "LAK": 0.051, "HSE06": 0.05}, {"member": "cell 2, site 135, H 161 (In4)", "r²SCAN": 0.037, "LAK": 0.039, "HSE06": 0.038}, {"member": "cell 3, site 139, H 161 (In2Zn)", "note": "Its form relaxes to another structure in HSE06.", "r²SCAN": 0.037, "LAK": 0.038, "HSE06": 0.038}, {"member": "cell 4, site 126, H 161 (In3)", "r²SCAN": 0.045, "LAK": 0.047, "HSE06": 0.047}, {"member": "cell 5, site 97, H 161 (InZn)", "r²SCAN": 0.05, "LAK": 0.051, "HSE06": 0.052}, {"member": "cell 6, site 82, H 161 (In2)", "note": "Its form leaves a lasting rearrangement of the film.", "r²SCAN": 0.059, "LAK": 0.062, "HSE06": 0.061}, {"member": "cell 7, site 131, H 161 (In2Zn)", "r²SCAN": 0.041, "LAK": 0.042, "HSE06": 0.042}], "agreement": {"margin": 0.002, "all methods": {"on_each_member's_sign": {"agree": 7, "disagree": 0}, "on_each_pair's_order": {"agree": 19, "disagree": 0, "too_close_to_tell": 2}}, "LAK against r²SCAN": {"on_each_member's_sign": {"agree": 7, "disagree": 0}, "on_each_pair's_order": {"agree": 19, "disagree": 0, "too_close_to_tell": 2}, "mean_difference": 0.00171, "mean_absolute_difference_as_percent_of_the_mean_size": 3.8, "mean_absolute_difference_in_changes_between_members_as_percent_of_their_mean_size": 9.0}, "HSE06 against r²SCAN": {"on_each_member's_sign": {"agree": 7, "disagree": 0}, "on_each_pair's_order": {"agree": 19, "disagree": 0, "too_close_to_tell": 2}, "mean_difference": 0.00143, "mean_absolute_difference_as_percent_of_the_mean_size": 3.1, "mean_absolute_difference_in_changes_between_members_as_percent_of_their_mean_size": 6.0}}}, {"quantity": "the size of ²H's C_Q at an H on metal at charge 0, in MHz", "methods_and_checks": ["Plane-wave PAW DFT in VASP 6.6.1, with the potentials In_d, Ga_d_GW, Zn, O and H, at 450 eV, in a periodic amorphous cell of about 72 metal atoms, made self-consistent at the one k-point (¼, ¼, ¼). Each run begins with a rough one in PBEsol, which in a charged cell gives a BRMIX warning, as it starts from neutral atoms. Every run is a single point at a structure that r²SCAN relaxed in our DFT code, in a cell that a learned potential had quenched. A defect's structure is a minimum from a search about one site. It needn't be the lowest there, nor its charge the stable one. The cell has one defect for about 100 O, and a uniform background cancels any charge. Its O are matched to the perfect film's by the least movement, which also names any vacant site, and a distance from the defect is from the nearest of that site and its H. r²SCAN and LAK are meta-GGAs, and HSE06 is a screened hybrid. A quadrupole coupling, as NMR sees it, is C_Q = eQV_zz/h, where V_zz is the largest principal value in size of the electric field gradient at the nucleus, with the atoms at rest and no spin. η is that tensor's asymmetry, from 0 to 1, and near 1 the sign of C_Q means little. Q is 2.85783 for ²H, −25.58 for ¹⁷O, 772 for ¹¹⁵In, 107 for ⁷¹Ga and 122 for ⁶⁷Zn, in mb (Pyykkö, Mol. Phys. 116, 1328, 2018), the last good to 8%. The cores are frozen, so their polarisation is left out. The atoms described are any H, any hydroxyl's O, the nearest metal to any H on metal and, where electrons are trapped, the nearby metal or pair of metals whose spheres gain most s electrons in r²SCAN. Beside an H, those must also match the metals that hold the electrons in our DFT code. If that leaves no O or no metal, the most changed one is added, which is that within 4 Å whose 1s level the defect moves most, up or down. In, Ga and Zn count as bonded to O within 2.65, 2.35 and 2.5 Å, and to H within 2.45, 2.2 and 2.25, and H to O within 1.3. Against PySCF's r²SCAN with all electrons in 11 small molecules, the gradients at In, Ga and Zn were on average 10 to 12% too small with the usual potentials, and 2 to 4% with semicore ones, which free the next s and p shells. With either they were about 4% too small at O, and 3% too large at H. In four cells of amorphous InGaZnO₄, semicore potentials raised In's by 10%, Ga's by 9% and Zn's by 4%. No value here is corrected for that. In five defects' cells with the usual potentials, a cutoff of 600 eV or four k-points moved an element's in r²SCAN by under 1% on average. No larger cell was tried, and no second code has repeated a film. Against seven measured couplings of Zn, Ga and O in crystalline oxides and hydroxides, r²SCAN's median miss was 20%, which misses our bar of 15%, LAK's 20% and HSE06's 18%. r²SCAN's were 20 to 26% too small at three Ga, 43% at the one Zn, and up to 17% too large at three O. With semicore potentials, which we tried afterwards, its median miss was 18%. We found none at In or H, or in a film."], "members": [{"member": "cell 1, site 97, H 161 (Zn2)", "note": "Its form leaves a lasting rearrangement of the film.", "r²SCAN": 0.051, "LAK": 0.052, "HSE06": 0.052}, {"member": "cell 1, site 97, H 162 (In2)", "note": "Its form leaves a lasting rearrangement of the film.", "r²SCAN": 0.063, "LAK": 0.066, "HSE06": 0.065}, {"member": "cell 2, site 135, H 161 (In2)", "r²SCAN": 0.091, "LAK": 0.094, "HSE06": 0.094}, {"member": "cell 2, site 135, H 162 (In3)", "r²SCAN": 0.055, "LAK": 0.058, "HSE06": 0.057}, {"member": "cell 3, site 139, H 161 (InZn)", "r²SCAN": 0.063, "LAK": 0.065, "HSE06": 0.065}, {"member": "cell 3, site 139, H 162 (In2Zn)", "r²SCAN": 0.038, "LAK": 0.04, "HSE06": 0.041}, {"member": "cell 4, site 126, H 161 (In2)", "note": "Its form leaves a lasting rearrangement of the film.", "r²SCAN": 0.065, "LAK": 0.068, "HSE06": 0.067}, {"member": "cell 4, site 126, H 162 (In3)", "note": "Its form leaves a lasting rearrangement of the film.", "r²SCAN": 0.048, "LAK": 0.05, "HSE06": 0.049}, {"member": "cell 5, site 97, H 161 (In2)", "note": "Its form relaxes to another structure in HSE06.", "r²SCAN": 0.037, "LAK": 0.038, "HSE06": 0.038}, {"member": "cell 5, site 97, H 162 (InZn2)", "note": "Its form relaxes to another structure in HSE06.", "r²SCAN": 0.055, "LAK": 0.057, "HSE06": 0.057}, {"member": "cell 6, site 82, H 161 (In2)", "note": "Its form leaves a lasting rearrangement of the film.", "r²SCAN": 0.058, "LAK": 0.061, "HSE06": 0.061}, {"member": "cell 6, site 82, H 162 (InZn)", "note": "Its form leaves a lasting rearrangement of the film.", "r²SCAN": 0.063, "LAK": 0.065, "HSE06": 0.065}, {"member": "cell 7, site 131, H 161 (InZn)", "r²SCAN": 0.073, "LAK": 0.075, "HSE06": 0.075}, {"member": "cell 7, site 131, H 162 (In3)", "r²SCAN": 0.043, "LAK": 0.045, "HSE06": 0.044}], "agreement": {"margin": 0.002, "all methods": {"on_each_member's_sign": {"agree": 14, "disagree": 0}, "on_each_pair's_order": {"agree": 82, "disagree": 0, "too_close_to_tell": 9}}, "LAK against r²SCAN": {"on_each_member's_sign": {"agree": 14, "disagree": 0}, "on_each_pair's_order": {"agree": 82, "disagree": 0, "too_close_to_tell": 9}, "mean_difference": 0.00221, "mean_absolute_difference_as_percent_of_the_mean_size": 3.9, "mean_absolute_difference_in_changes_between_members_as_percent_of_their_mean_size": 4.7}, "HSE06 against r²SCAN": {"on_each_member's_sign": {"agree": 14, "disagree": 0}, "on_each_pair's_order": {"agree": 83, "disagree": 0, "too_close_to_tell": 8}, "mean_difference": 0.00193, "mean_absolute_difference_as_percent_of_the_mean_size": 3.4, "mean_absolute_difference_in_changes_between_members_as_percent_of_their_mean_size": 4.9}}}, {"quantity": "the size of ²H's C_Q at a hydroxyl's H at charge +2, in MHz", "methods_and_checks": ["Plane-wave PAW DFT in VASP 6.6.1, with the potentials In_d, Ga_d_GW, Zn, O and H, at 450 eV, in a periodic amorphous cell of about 72 metal atoms, made self-consistent at the one k-point (¼, ¼, ¼). Each run begins with a rough one in PBEsol, which in a charged cell gives a BRMIX warning, as it starts from neutral atoms. Every run is a single point at a structure that r²SCAN relaxed in our DFT code, in a cell that a learned potential had quenched. A defect's structure is a minimum from a search about one site. It needn't be the lowest there, nor its charge the stable one. The cell has one defect for about 100 O, and a uniform background cancels any charge. Its O are matched to the perfect film's by the least movement, which also names any vacant site, and a distance from the defect is from the nearest of that site and its H. r²SCAN and LAK are meta-GGAs, and HSE06 is a screened hybrid. A quadrupole coupling, as NMR sees it, is C_Q = eQV_zz/h, where V_zz is the largest principal value in size of the electric field gradient at the nucleus, with the atoms at rest and no spin. η is that tensor's asymmetry, from 0 to 1, and near 1 the sign of C_Q means little. Q is 2.85783 for ²H, −25.58 for ¹⁷O, 772 for ¹¹⁵In, 107 for ⁷¹Ga and 122 for ⁶⁷Zn, in mb (Pyykkö, Mol. Phys. 116, 1328, 2018), the last good to 8%. The cores are frozen, so their polarisation is left out. The atoms described are any H, any hydroxyl's O, the nearest metal to any H on metal and, where electrons are trapped, the nearby metal or pair of metals whose spheres gain most s electrons in r²SCAN. Beside an H, those must also match the metals that hold the electrons in our DFT code. If that leaves no O or no metal, the most changed one is added, which is that within 4 Å whose 1s level the defect moves most, up or down. In, Ga and Zn count as bonded to O within 2.65, 2.35 and 2.5 Å, and to H within 2.45, 2.2 and 2.25, and H to O within 1.3. Against PySCF's r²SCAN with all electrons in 11 small molecules, the gradients at In, Ga and Zn were on average 10 to 12% too small with the usual potentials, and 2 to 4% with semicore ones, which free the next s and p shells. With either they were about 4% too small at O, and 3% too large at H. In four cells of amorphous InGaZnO₄, semicore potentials raised In's by 10%, Ga's by 9% and Zn's by 4%. No value here is corrected for that. In five defects' cells with the usual potentials, a cutoff of 600 eV or four k-points moved an element's in r²SCAN by under 1% on average. No larger cell was tried, and no second code has repeated a film. Against seven measured couplings of Zn, Ga and O in crystalline oxides and hydroxides, r²SCAN's median miss was 20%, which misses our bar of 15%, LAK's 20% and HSE06's 18%. r²SCAN's were 20 to 26% too small at three Ga, 43% at the one Zn, and up to 17% too large at three O. With semicore potentials, which we tried afterwards, its median miss was 18%. We found none at In or H, or in a film."], "members": [{"member": "cell 1, site 97, H 162 (In2Zn)", "r²SCAN": 0.166, "LAK": 0.163, "HSE06": 0.166}, {"member": "cell 2, site 135, H 162 (InZn)", "r²SCAN": 0.264, "LAK": 0.263, "HSE06": 0.265}, {"member": "cell 3, site 139, H 162 (In2)", "note": "Its form relaxes to another structure in HSE06.", "r²SCAN": 0.249, "LAK": 0.248, "HSE06": 0.25}, {"member": "cell 4, site 126, H 162 (In3)", "r²SCAN": 0.219, "LAK": 0.217, "HSE06": 0.22}, {"member": "cell 5, site 97, H 162 (In2Zn)", "r²SCAN": 0.169, "LAK": 0.165, "HSE06": 0.17}, {"member": "cell 6, site 82, H 162 (In3)", "note": "Its form leaves a lasting rearrangement of the film.", "r²SCAN": 0.179, "LAK": 0.176, "HSE06": 0.179}, {"member": "cell 7, site 131, H 162 (InZn)", "r²SCAN": 0.189, "LAK": 0.185, "HSE06": 0.189}], "agreement": {"margin": 0.002, "all methods": {"on_each_member's_sign": {"agree": 7, "disagree": 0}, "on_each_pair's_order": {"agree": 20, "disagree": 0, "too_close_to_tell": 1}}, "LAK against r²SCAN": {"on_each_member's_sign": {"agree": 7, "disagree": 0}, "on_each_pair's_order": {"agree": 20, "disagree": 0, "too_close_to_tell": 1}, "mean_difference": -0.00257, "mean_absolute_difference_as_percent_of_the_mean_size": 1.3, "mean_absolute_difference_in_changes_between_members_as_percent_of_their_mean_size": 3.2}, "HSE06 against r²SCAN": {"on_each_member's_sign": {"agree": 7, "disagree": 0}, "on_each_pair's_order": {"agree": 21, "disagree": 0}, "mean_difference": 0.000571, "mean_absolute_difference_as_percent_of_the_mean_size": 0.3, "mean_absolute_difference_in_changes_between_members_as_percent_of_their_mean_size": 1.2}}}, {"quantity": "the size of ¹¹⁵In's C_Q at the nearest metal to an H on metal at charge 0, in MHz", "methods_and_checks": ["Plane-wave PAW DFT in VASP 6.6.1, with the potentials In_d, Ga_d_GW, Zn, O and H, at 450 eV, in a periodic amorphous cell of about 72 metal atoms, made self-consistent at the one k-point (¼, ¼, ¼). Each run begins with a rough one in PBEsol, which in a charged cell gives a BRMIX warning, as it starts from neutral atoms. Every run is a single point at a structure that r²SCAN relaxed in our DFT code, in a cell that a learned potential had quenched. A defect's structure is a minimum from a search about one site. It needn't be the lowest there, nor its charge the stable one. The cell has one defect for about 100 O, and a uniform background cancels any charge. Its O are matched to the perfect film's by the least movement, which also names any vacant site, and a distance from the defect is from the nearest of that site and its H. r²SCAN and LAK are meta-GGAs, and HSE06 is a screened hybrid. A quadrupole coupling, as NMR sees it, is C_Q = eQV_zz/h, where V_zz is the largest principal value in size of the electric field gradient at the nucleus, with the atoms at rest and no spin. η is that tensor's asymmetry, from 0 to 1, and near 1 the sign of C_Q means little. Q is 2.85783 for ²H, −25.58 for ¹⁷O, 772 for ¹¹⁵In, 107 for ⁷¹Ga and 122 for ⁶⁷Zn, in mb (Pyykkö, Mol. Phys. 116, 1328, 2018), the last good to 8%. The cores are frozen, so their polarisation is left out. The atoms described are any H, any hydroxyl's O, the nearest metal to any H on metal and, where electrons are trapped, the nearby metal or pair of metals whose spheres gain most s electrons in r²SCAN. Beside an H, those must also match the metals that hold the electrons in our DFT code. If that leaves no O or no metal, the most changed one is added, which is that within 4 Å whose 1s level the defect moves most, up or down. In, Ga and Zn count as bonded to O within 2.65, 2.35 and 2.5 Å, and to H within 2.45, 2.2 and 2.25, and H to O within 1.3. Against PySCF's r²SCAN with all electrons in 11 small molecules, the gradients at In, Ga and Zn were on average 10 to 12% too small with the usual potentials, and 2 to 4% with semicore ones, which free the next s and p shells. With either they were about 4% too small at O, and 3% too large at H. In four cells of amorphous InGaZnO₄, semicore potentials raised In's by 10%, Ga's by 9% and Zn's by 4%. No value here is corrected for that. In five defects' cells with the usual potentials, a cutoff of 600 eV or four k-points moved an element's in r²SCAN by under 1% on average. No larger cell was tried, and no second code has repeated a film. Against seven measured couplings of Zn, Ga and O in crystalline oxides and hydroxides, r²SCAN's median miss was 20%, which misses our bar of 15%, LAK's 20% and HSE06's 18%. r²SCAN's were 20 to 26% too small at three Ga, 43% at the one Zn, and up to 17% too large at three O. With semicore potentials, which we tried afterwards, its median miss was 18%. We found none at In or H, or in a film."], "members": [{"member": "cell 1, site 97, In 21 (4 O and 1 H)", "note": "Its form leaves a lasting rearrangement of the film.", "r²SCAN": 227.0, "LAK": 227.0, "HSE06": 233.0}, {"member": "cell 2, site 135, In 5 (5 O and 1 H)", "r²SCAN": 305.0, "LAK": 303.0, "HSE06": 317.0}, {"member": "cell 2, site 135, In 6 (4 O and 2 H)", "r²SCAN": 396.0, "LAK": 393.0, "HSE06": 413.0}, {"member": "cell 4, site 126, In 17 (5 O and 1 H)", "note": "Its form leaves a lasting rearrangement of the film.", "r²SCAN": 102.0, "LAK": 101.0, "HSE06": 108.0}, {"member": "cell 4, site 126, In 7 (4 O and 2 H)", "note": "Its form leaves a lasting rearrangement of the film.", "r²SCAN": 293.0, "LAK": 293.0, "HSE06": 307.0}, {"member": "cell 5, site 97, In 18 (4 O and 1 H)", "note": "Its form relaxes to another structure in HSE06.", "r²SCAN": 285.0, "LAK": 283.0, "HSE06": 300.0}, {"member": "cell 6, site 82, In 1 (5 O and 1 H)", "note": "Its form leaves a lasting rearrangement of the film.", "r²SCAN": 167.0, "LAK": 165.0, "HSE06": 176.0}, {"member": "cell 7, site 131, In 28 (5 O and 1 H)", "r²SCAN": 218.0, "LAK": 217.0, "HSE06": 231.0}], "agreement": {"margin": 2.0, "all methods": {"on_each_member's_sign": {"agree": 8, "disagree": 0}, "on_each_pair's_order": {"agree": 27, "disagree": 0, "too_close_to_tell": 1}}, "LAK against r²SCAN": {"on_each_member's_sign": {"agree": 8, "disagree": 0}, "on_each_pair's_order": {"agree": 28, "disagree": 0}, "mean_difference": -1.38, "mean_absolute_difference_as_percent_of_the_mean_size": 0.6, "mean_absolute_difference_in_changes_between_members_as_percent_of_their_mean_size": 1.2}, "HSE06 against r²SCAN": {"on_each_member's_sign": {"agree": 8, "disagree": 0}, "on_each_pair's_order": {"agree": 27, "disagree": 0, "too_close_to_tell": 1}, "mean_difference": 11.5, "mean_absolute_difference_as_percent_of_the_mean_size": 4.6, "mean_absolute_difference_in_changes_between_members_as_percent_of_their_mean_size": 4.6}}}, {"quantity": "the size of ¹¹⁵In's C_Q at the nearest metal to an H on metal at charge +2, in MHz", "methods_and_checks": ["Plane-wave PAW DFT in VASP 6.6.1, with the potentials In_d, Ga_d_GW, Zn, O and H, at 450 eV, in a periodic amorphous cell of about 72 metal atoms, made self-consistent at the one k-point (¼, ¼, ¼). Each run begins with a rough one in PBEsol, which in a charged cell gives a BRMIX warning, as it starts from neutral atoms. Every run is a single point at a structure that r²SCAN relaxed in our DFT code, in a cell that a learned potential had quenched. A defect's structure is a minimum from a search about one site. It needn't be the lowest there, nor its charge the stable one. The cell has one defect for about 100 O, and a uniform background cancels any charge. Its O are matched to the perfect film's by the least movement, which also names any vacant site, and a distance from the defect is from the nearest of that site and its H. r²SCAN and LAK are meta-GGAs, and HSE06 is a screened hybrid. A quadrupole coupling, as NMR sees it, is C_Q = eQV_zz/h, where V_zz is the largest principal value in size of the electric field gradient at the nucleus, with the atoms at rest and no spin. η is that tensor's asymmetry, from 0 to 1, and near 1 the sign of C_Q means little. Q is 2.85783 for ²H, −25.58 for ¹⁷O, 772 for ¹¹⁵In, 107 for ⁷¹Ga and 122 for ⁶⁷Zn, in mb (Pyykkö, Mol. Phys. 116, 1328, 2018), the last good to 8%. The cores are frozen, so their polarisation is left out. The atoms described are any H, any hydroxyl's O, the nearest metal to any H on metal and, where electrons are trapped, the nearby metal or pair of metals whose spheres gain most s electrons in r²SCAN. Beside an H, those must also match the metals that hold the electrons in our DFT code. If that leaves no O or no metal, the most changed one is added, which is that within 4 Å whose 1s level the defect moves most, up or down. In, Ga and Zn count as bonded to O within 2.65, 2.35 and 2.5 Å, and to H within 2.45, 2.2 and 2.25, and H to O within 1.3. Against PySCF's r²SCAN with all electrons in 11 small molecules, the gradients at In, Ga and Zn were on average 10 to 12% too small with the usual potentials, and 2 to 4% with semicore ones, which free the next s and p shells. With either they were about 4% too small at O, and 3% too large at H. In four cells of amorphous InGaZnO₄, semicore potentials raised In's by 10%, Ga's by 9% and Zn's by 4%. No value here is corrected for that. In five defects' cells with the usual potentials, a cutoff of 600 eV or four k-points moved an element's in r²SCAN by under 1% on average. No larger cell was tried, and no second code has repeated a film. Against seven measured couplings of Zn, Ga and O in crystalline oxides and hydroxides, r²SCAN's median miss was 20%, which misses our bar of 15%, LAK's 20% and HSE06's 18%. r²SCAN's were 20 to 26% too small at three Ga, 43% at the one Zn, and up to 17% too large at three O. With semicore potentials, which we tried afterwards, its median miss was 18%. We found none at In or H, or in a film."], "members": [{"member": "cell 1, site 97, In 21 (4 O and 1 H)", "r²SCAN": 104.0, "LAK": 104.0, "HSE06": 110.0}, {"member": "cell 2, site 135, In 6 (4 O and 1 H)", "r²SCAN": 193.0, "LAK": 192.0, "HSE06": 204.0}, {"member": "cell 4, site 126, In 7 (5 O and 1 H)", "r²SCAN": 193.0, "LAK": 192.0, "HSE06": 201.0}, {"member": "cell 6, site 82, In 1 (5 O and 1 H)", "note": "Its form leaves a lasting rearrangement of the film.", "r²SCAN": 131.0, "LAK": 131.0, "HSE06": 135.0}], "agreement": {"margin": 2.0, "all methods": {"on_each_member's_sign": {"agree": 4, "disagree": 0}, "on_each_pair's_order": {"agree": 5, "disagree": 0, "too_close_to_tell": 1}}, "LAK against r²SCAN": {"on_each_member's_sign": {"agree": 4, "disagree": 0}, "on_each_pair's_order": {"agree": 5, "disagree": 0, "too_close_to_tell": 1}, "mean_difference": -0.5, "mean_absolute_difference_as_percent_of_the_mean_size": 0.3, "mean_absolute_difference_in_changes_between_members_as_percent_of_their_mean_size": 1.2}, "HSE06 against r²SCAN": {"on_each_member's_sign": {"agree": 4, "disagree": 0}, "on_each_pair's_order": {"agree": 5, "disagree": 0, "too_close_to_tell": 1}, "mean_difference": 7.25, "mean_absolute_difference_as_percent_of_the_mean_size": 4.7, "mean_absolute_difference_in_changes_between_members_as_percent_of_their_mean_size": 7.0}}}, {"quantity": "the size of ¹⁷O's C_Q at the most changed O within 4 Å at charge 0, in MHz", "methods_and_checks": ["Plane-wave PAW DFT in VASP 6.6.1, with the potentials In_d, Ga_d_GW, Zn, O and H, at 450 eV, in a periodic amorphous cell of about 72 metal atoms, made self-consistent at the one k-point (¼, ¼, ¼). Each run begins with a rough one in PBEsol, which in a charged cell gives a BRMIX warning, as it starts from neutral atoms. Every run is a single point at a structure that r²SCAN relaxed in our DFT code, in a cell that a learned potential had quenched. A defect's structure is a minimum from a search about one site. It needn't be the lowest there, nor its charge the stable one. The cell has one defect for about 100 O, and a uniform background cancels any charge. Its O are matched to the perfect film's by the least movement, which also names any vacant site, and a distance from the defect is from the nearest of that site and its H. r²SCAN and LAK are meta-GGAs, and HSE06 is a screened hybrid. A quadrupole coupling, as NMR sees it, is C_Q = eQV_zz/h, where V_zz is the largest principal value in size of the electric field gradient at the nucleus, with the atoms at rest and no spin. η is that tensor's asymmetry, from 0 to 1, and near 1 the sign of C_Q means little. Q is 2.85783 for ²H, −25.58 for ¹⁷O, 772 for ¹¹⁵In, 107 for ⁷¹Ga and 122 for ⁶⁷Zn, in mb (Pyykkö, Mol. Phys. 116, 1328, 2018), the last good to 8%. The cores are frozen, so their polarisation is left out. The atoms described are any H, any hydroxyl's O, the nearest metal to any H on metal and, where electrons are trapped, the nearby metal or pair of metals whose spheres gain most s electrons in r²SCAN. Beside an H, those must also match the metals that hold the electrons in our DFT code. If that leaves no O or no metal, the most changed one is added, which is that within 4 Å whose 1s level the defect moves most, up or down. In, Ga and Zn count as bonded to O within 2.65, 2.35 and 2.5 Å, and to H within 2.45, 2.2 and 2.25, and H to O within 1.3. Against PySCF's r²SCAN with all electrons in 11 small molecules, the gradients at In, Ga and Zn were on average 10 to 12% too small with the usual potentials, and 2 to 4% with semicore ones, which free the next s and p shells. With either they were about 4% too small at O, and 3% too large at H. In four cells of amorphous InGaZnO₄, semicore potentials raised In's by 10%, Ga's by 9% and Zn's by 4%. No value here is corrected for that. In five defects' cells with the usual potentials, a cutoff of 600 eV or four k-points moved an element's in r²SCAN by under 1% on average. No larger cell was tried, and no second code has repeated a film. Against seven measured couplings of Zn, Ga and O in crystalline oxides and hydroxides, r²SCAN's median miss was 20%, which misses our bar of 15%, LAK's 20% and HSE06's 18%. r²SCAN's were 20 to 26% too small at three Ga, 43% at the one Zn, and up to 17% too large at three O. With semicore potentials, which we tried afterwards, its median miss was 18%. We found none at In or H, or in a film."], "members": [{"member": "cell 1, site 97, O 102 (In2Zn2)", "note": "Its form leaves a lasting rearrangement of the film.", "r²SCAN": 2.02, "LAK": 1.91, "HSE06": 2.13}, {"member": "cell 2, site 135, O 139 (In3Zn)", "r²SCAN": 2.32, "LAK": 2.16, "HSE06": 2.53}, {"member": "cell 3, site 139, O 145 (In3Zn)", "r²SCAN": 3.84, "LAK": 3.56, "HSE06": 4.06}, {"member": "cell 4, site 126, O 141 (In3Zn)", "note": "Its form leaves a lasting rearrangement of the film.", "r²SCAN": 1.86, "LAK": 1.8, "HSE06": 1.91}, {"member": "cell 5, site 97, O 160 (In4)", "note": "Its form relaxes to another structure in HSE06.", "r²SCAN": 1.9, "LAK": 1.68, "HSE06": 2.06}, {"member": "cell 6, site 82, O 85 (In2Zn2)", "note": "Its form leaves a lasting rearrangement of the film.", "r²SCAN": 1.4, "LAK": 1.35, "HSE06": 1.38}, {"member": "cell 7, site 131, O 86 (In2Zn)", "r²SCAN": 5.15, "LAK": 4.78, "HSE06": 5.38}], "agreement": {"margin": 0.02, "all methods": {"on_each_member's_sign": {"agree": 7, "disagree": 0}, "on_each_pair's_order": {"agree": 20, "disagree": 1}}, "LAK against r²SCAN": {"on_each_member's_sign": {"agree": 7, "disagree": 0}, "on_each_pair's_order": {"agree": 20, "disagree": 1}, "mean_difference": -0.179, "mean_absolute_difference_as_percent_of_the_mean_size": 6.8, "mean_absolute_difference_in_changes_between_members_as_percent_of_their_mean_size": 9.7}, "HSE06 against r²SCAN": {"on_each_member's_sign": {"agree": 7, "disagree": 0}, "on_each_pair's_order": {"agree": 21, "disagree": 0}, "mean_difference": 0.137, "mean_absolute_difference_as_percent_of_the_mean_size": 5.4, "mean_absolute_difference_in_changes_between_members_as_percent_of_their_mean_size": 7.6}}}, {"quantity": "the size of ¹⁷O's C_Q at a hydroxyl's O at charge +2, in MHz", "methods_and_checks": ["Plane-wave PAW DFT in VASP 6.6.1, with the potentials In_d, Ga_d_GW, Zn, O and H, at 450 eV, in a periodic amorphous cell of about 72 metal atoms, made self-consistent at the one k-point (¼, ¼, ¼). Each run begins with a rough one in PBEsol, which in a charged cell gives a BRMIX warning, as it starts from neutral atoms. Every run is a single point at a structure that r²SCAN relaxed in our DFT code, in a cell that a learned potential had quenched. A defect's structure is a minimum from a search about one site. It needn't be the lowest there, nor its charge the stable one. The cell has one defect for about 100 O, and a uniform background cancels any charge. Its O are matched to the perfect film's by the least movement, which also names any vacant site, and a distance from the defect is from the nearest of that site and its H. r²SCAN and LAK are meta-GGAs, and HSE06 is a screened hybrid. A quadrupole coupling, as NMR sees it, is C_Q = eQV_zz/h, where V_zz is the largest principal value in size of the electric field gradient at the nucleus, with the atoms at rest and no spin. η is that tensor's asymmetry, from 0 to 1, and near 1 the sign of C_Q means little. Q is 2.85783 for ²H, −25.58 for ¹⁷O, 772 for ¹¹⁵In, 107 for ⁷¹Ga and 122 for ⁶⁷Zn, in mb (Pyykkö, Mol. Phys. 116, 1328, 2018), the last good to 8%. The cores are frozen, so their polarisation is left out. The atoms described are any H, any hydroxyl's O, the nearest metal to any H on metal and, where electrons are trapped, the nearby metal or pair of metals whose spheres gain most s electrons in r²SCAN. Beside an H, those must also match the metals that hold the electrons in our DFT code. If that leaves no O or no metal, the most changed one is added, which is that within 4 Å whose 1s level the defect moves most, up or down. In, Ga and Zn count as bonded to O within 2.65, 2.35 and 2.5 Å, and to H within 2.45, 2.2 and 2.25, and H to O within 1.3. Against PySCF's r²SCAN with all electrons in 11 small molecules, the gradients at In, Ga and Zn were on average 10 to 12% too small with the usual potentials, and 2 to 4% with semicore ones, which free the next s and p shells. With either they were about 4% too small at O, and 3% too large at H. In four cells of amorphous InGaZnO₄, semicore potentials raised In's by 10%, Ga's by 9% and Zn's by 4%. No value here is corrected for that. In five defects' cells with the usual potentials, a cutoff of 600 eV or four k-points moved an element's in r²SCAN by under 1% on average. No larger cell was tried, and no second code has repeated a film. Against seven measured couplings of Zn, Ga and O in crystalline oxides and hydroxides, r²SCAN's median miss was 20%, which misses our bar of 15%, LAK's 20% and HSE06's 18%. r²SCAN's were 20 to 26% too small at three Ga, 43% at the one Zn, and up to 17% too large at three O. With semicore potentials, which we tried afterwards, its median miss was 18%. We found none at In or H, or in a film."], "members": [{"member": "cell 1, site 97, O 72 (In2Zn)", "r²SCAN": 3.98, "LAK": 4.24, "HSE06": 4.04}, {"member": "cell 2, site 135, O 130 (InZn)", "r²SCAN": 5.76, "LAK": 5.95, "HSE06": 5.85}, {"member": "cell 3, site 139, O 129 (In2)", "note": "Its form relaxes to another structure in HSE06.", "r²SCAN": 5.57, "LAK": 5.88, "HSE06": 5.59}, {"member": "cell 4, site 126, O 122 (In3)", "r²SCAN": 4.78, "LAK": 5.02, "HSE06": 4.8}, {"member": "cell 5, site 97, O 127 (In2Zn)", "r²SCAN": 3.7, "LAK": 4.15, "HSE06": 3.64}, {"member": "cell 6, site 82, O 160 (In3)", "note": "Its form leaves a lasting rearrangement of the film.", "r²SCAN": 4.07, "LAK": 3.97, "HSE06": 4.27}, {"member": "cell 7, site 131, O 145 (InZn)", "r²SCAN": 4.04, "LAK": 4.24, "HSE06": 4.11}], "agreement": {"margin": 0.02, "all methods": {"on_each_member's_sign": {"agree": 7, "disagree": 0}, "on_each_pair's_order": {"agree": 17, "disagree": 3, "too_close_to_tell": 1}}, "LAK against r²SCAN": {"on_each_member's_sign": {"agree": 7, "disagree": 0}, "on_each_pair's_order": {"agree": 17, "disagree": 3, "too_close_to_tell": 1}, "mean_difference": 0.221, "mean_absolute_difference_as_percent_of_the_mean_size": 5.5, "mean_absolute_difference_in_changes_between_members_as_percent_of_their_mean_size": 19.3}, "HSE06 against r²SCAN": {"on_each_member's_sign": {"agree": 7, "disagree": 0}, "on_each_pair's_order": {"agree": 21, "disagree": 0}, "mean_difference": 0.0571, "mean_absolute_difference_as_percent_of_the_mean_size": 1.6, "mean_absolute_difference_in_changes_between_members_as_percent_of_their_mean_size": 9.6}}}, {"quantity": "the size of ⁶⁷Zn's C_Q at the nearest metal to an H on metal at charge 0, in MHz", "methods_and_checks": ["Plane-wave PAW DFT in VASP 6.6.1, with the potentials In_d, Ga_d_GW, Zn, O and H, at 450 eV, in a periodic amorphous cell of about 72 metal atoms, made self-consistent at the one k-point (¼, ¼, ¼). Each run begins with a rough one in PBEsol, which in a charged cell gives a BRMIX warning, as it starts from neutral atoms. Every run is a single point at a structure that r²SCAN relaxed in our DFT code, in a cell that a learned potential had quenched. A defect's structure is a minimum from a search about one site. It needn't be the lowest there, nor its charge the stable one. The cell has one defect for about 100 O, and a uniform background cancels any charge. Its O are matched to the perfect film's by the least movement, which also names any vacant site, and a distance from the defect is from the nearest of that site and its H. r²SCAN and LAK are meta-GGAs, and HSE06 is a screened hybrid. A quadrupole coupling, as NMR sees it, is C_Q = eQV_zz/h, where V_zz is the largest principal value in size of the electric field gradient at the nucleus, with the atoms at rest and no spin. η is that tensor's asymmetry, from 0 to 1, and near 1 the sign of C_Q means little. Q is 2.85783 for ²H, −25.58 for ¹⁷O, 772 for ¹¹⁵In, 107 for ⁷¹Ga and 122 for ⁶⁷Zn, in mb (Pyykkö, Mol. Phys. 116, 1328, 2018), the last good to 8%. The cores are frozen, so their polarisation is left out. The atoms described are any H, any hydroxyl's O, the nearest metal to any H on metal and, where electrons are trapped, the nearby metal or pair of metals whose spheres gain most s electrons in r²SCAN. Beside an H, those must also match the metals that hold the electrons in our DFT code. If that leaves no O or no metal, the most changed one is added, which is that within 4 Å whose 1s level the defect moves most, up or down. In, Ga and Zn count as bonded to O within 2.65, 2.35 and 2.5 Å, and to H within 2.45, 2.2 and 2.25, and H to O within 1.3. Against PySCF's r²SCAN with all electrons in 11 small molecules, the gradients at In, Ga and Zn were on average 10 to 12% too small with the usual potentials, and 2 to 4% with semicore ones, which free the next s and p shells. With either they were about 4% too small at O, and 3% too large at H. In four cells of amorphous InGaZnO₄, semicore potentials raised In's by 10%, Ga's by 9% and Zn's by 4%. No value here is corrected for that. In five defects' cells with the usual potentials, a cutoff of 600 eV or four k-points moved an element's in r²SCAN by under 1% on average. No larger cell was tried, and no second code has repeated a film. Against seven measured couplings of Zn, Ga and O in crystalline oxides and hydroxides, r²SCAN's median miss was 20%, which misses our bar of 15%, LAK's 20% and HSE06's 18%. r²SCAN's were 20 to 26% too small at three Ga, 43% at the one Zn, and up to 17% too large at three O. With semicore potentials, which we tried afterwards, its median miss was 18%. We found none at In or H, or in a film."], "members": [{"member": "cell 1, site 97, Zn 57 (3 O and 1 H)", "note": "Its form leaves a lasting rearrangement of the film.", "r²SCAN": 33.0, "LAK": 33.7, "HSE06": 33.6}, {"member": "cell 3, site 139, Zn 37 (3 O and 2 H)", "r²SCAN": 23.5, "LAK": 24.0, "HSE06": 24.4}, {"member": "cell 5, site 97, Zn 47 (3 O and 1 H)", "note": "Its form relaxes to another structure in HSE06.", "r²SCAN": 18.5, "LAK": 19.0, "HSE06": 19.3}, {"member": "cell 6, site 82, Zn 50 (3 O and 1 H)", "note": "Its form leaves a lasting rearrangement of the film.", "r²SCAN": 10.1, "LAK": 10.0, "HSE06": 10.1}, {"member": "cell 7, site 131, Zn 40 (3 O and 1 H)", "r²SCAN": 20.2, "LAK": 20.6, "HSE06": 21.0}], "agreement": {"margin": 0.2, "all methods": {"on_each_member's_sign": {"agree": 5, "disagree": 0}, "on_each_pair's_order": {"agree": 10, "disagree": 0}}, "LAK against r²SCAN": {"on_each_member's_sign": {"agree": 5, "disagree": 0}, "on_each_pair's_order": {"agree": 10, "disagree": 0}, "mean_difference": 0.4, "mean_absolute_difference_as_percent_of_the_mean_size": 2.1, "mean_absolute_difference_in_changes_between_members_as_percent_of_their_mean_size": 3.3}, "HSE06 against r²SCAN": {"on_each_member's_sign": {"agree": 5, "disagree": 0}, "on_each_pair's_order": {"agree": 10, "disagree": 0}, "mean_difference": 0.62, "mean_absolute_difference_as_percent_of_the_mean_size": 2.9, "mean_absolute_difference_in_changes_between_members_as_percent_of_their_mean_size": 3.9}}}, {"quantity": "the size of ⁶⁷Zn's C_Q at the nearest metal to an H on metal at charge +2, in MHz", "methods_and_checks": ["Plane-wave PAW DFT in VASP 6.6.1, with the potentials In_d, Ga_d_GW, Zn, O and H, at 450 eV, in a periodic amorphous cell of about 72 metal atoms, made self-consistent at the one k-point (¼, ¼, ¼). Each run begins with a rough one in PBEsol, which in a charged cell gives a BRMIX warning, as it starts from neutral atoms. Every run is a single point at a structure that r²SCAN relaxed in our DFT code, in a cell that a learned potential had quenched. A defect's structure is a minimum from a search about one site. It needn't be the lowest there, nor its charge the stable one. The cell has one defect for about 100 O, and a uniform background cancels any charge. Its O are matched to the perfect film's by the least movement, which also names any vacant site, and a distance from the defect is from the nearest of that site and its H. r²SCAN and LAK are meta-GGAs, and HSE06 is a screened hybrid. A quadrupole coupling, as NMR sees it, is C_Q = eQV_zz/h, where V_zz is the largest principal value in size of the electric field gradient at the nucleus, with the atoms at rest and no spin. η is that tensor's asymmetry, from 0 to 1, and near 1 the sign of C_Q means little. Q is 2.85783 for ²H, −25.58 for ¹⁷O, 772 for ¹¹⁵In, 107 for ⁷¹Ga and 122 for ⁶⁷Zn, in mb (Pyykkö, Mol. Phys. 116, 1328, 2018), the last good to 8%. The cores are frozen, so their polarisation is left out. The atoms described are any H, any hydroxyl's O, the nearest metal to any H on metal and, where electrons are trapped, the nearby metal or pair of metals whose spheres gain most s electrons in r²SCAN. Beside an H, those must also match the metals that hold the electrons in our DFT code. If that leaves no O or no metal, the most changed one is added, which is that within 4 Å whose 1s level the defect moves most, up or down. In, Ga and Zn count as bonded to O within 2.65, 2.35 and 2.5 Å, and to H within 2.45, 2.2 and 2.25, and H to O within 1.3. Against PySCF's r²SCAN with all electrons in 11 small molecules, the gradients at In, Ga and Zn were on average 10 to 12% too small with the usual potentials, and 2 to 4% with semicore ones, which free the next s and p shells. With either they were about 4% too small at O, and 3% too large at H. In four cells of amorphous InGaZnO₄, semicore potentials raised In's by 10%, Ga's by 9% and Zn's by 4%. No value here is corrected for that. In five defects' cells with the usual potentials, a cutoff of 600 eV or four k-points moved an element's in r²SCAN by under 1% on average. No larger cell was tried, and no second code has repeated a film. Against seven measured couplings of Zn, Ga and O in crystalline oxides and hydroxides, r²SCAN's median miss was 20%, which misses our bar of 15%, LAK's 20% and HSE06's 18%. r²SCAN's were 20 to 26% too small at three Ga, 43% at the one Zn, and up to 17% too large at three O. With semicore potentials, which we tried afterwards, its median miss was 18%. We found none at In or H, or in a film."], "members": [{"member": "cell 3, site 139, Zn 37 (3 O and 1 H)", "note": "Its form relaxes to another structure in HSE06.", "r²SCAN": 18.6, "LAK": 18.8, "HSE06": 19.1}, {"member": "cell 5, site 97, Zn 47 (3 O and 1 H)", "r²SCAN": 13.0, "LAK": 13.3, "HSE06": 13.4}, {"member": "cell 7, site 131, Zn 40 (3 O and 1 H)", "r²SCAN": 16.8, "LAK": 17.4, "HSE06": 17.6}], "agreement": {"margin": 0.2, "all methods": {"on_each_member's_sign": {"agree": 3, "disagree": 0}, "on_each_pair's_order": {"agree": 3, "disagree": 0}}, "LAK against r²SCAN": {"on_each_member's_sign": {"agree": 3, "disagree": 0}, "on_each_pair's_order": {"agree": 3, "disagree": 0}, "mean_difference": 0.367, "mean_absolute_difference_as_percent_of_the_mean_size": 2.3, "mean_absolute_difference_in_changes_between_members_as_percent_of_their_mean_size": 7.1}, "HSE06 against r²SCAN": {"on_each_member's_sign": {"agree": 3, "disagree": 0}, "on_each_pair's_order": {"agree": 3, "disagree": 0}, "mean_difference": 0.567, "mean_absolute_difference_as_percent_of_the_mean_size": 3.5, "mean_absolute_difference_in_changes_between_members_as_percent_of_their_mean_size": 7.1}}}]}